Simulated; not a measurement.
{"series": "XPS lines: 2 F at the O vacancy of amorphous HfO₂ in a stack of amorphous HfO₂ on amorphous InGa₃Zn₂O₈, by its depth at interface 1, amorphous InGa₃Zn₂O₈ under amorphous HfO₂", "what_changes": "its depth, and with it the local bonds and strain, which differ from site to site. The atom with the hole differs too, as each member says", "about": "These values are gathered from the members' own records, and the series may have further members that aren't given here. A pair of members is compared in the methods that have both. The methods disagree on it if two put it in opposite orders, each by more than any stated margin, and it's otherwise too close to tell if one is within that margin. Signs are counted likewise. A percentage is null where the mean size is within the margin. Agreement between methods doesn't show that they're right.", "quantities": [{"quantity": "the added atom's F 1s binding energy on a scale that puts the mean O 1s line of the amorphous HfO₂ at 531 eV, in eV, with the defect in charge 0", "methods_and_checks": ["XPS binding energies by ΔSCF in VASP 6.6.1, with plane waves to 420 eV and PAW potentials, in the screened hybrid HSE06, the meta-GGA r²SCAN and the GGA PBEsol, each self-consistent. A binding energy is the total energy with one core electron taken from one atom, less the ground state's, with the atoms held. The valence electrons relax about the hole. The hole is spherical and has no spin, and the other core electrons are frozen, so there are no multiplets, spin–orbit splittings, satellites or widths. The structures were relaxed beforehand in our DFT code's HSE06. The runs have the one k-point (¼, ¼, ¼). The electron leaves the cell, and the hole's periodic images are removed by this study's own solution of Komsa and Pasquarello's model, with the layers' calculated optical permittivities. That leaves a lone hole at its nearest interface, with the thick layer on each side going on for ever, and with any layer of under 8.5 Å between them as it is. No layer has free carriers. The defect has the lowest form that a search found near its site, from starts that were built by rule or proposed by learned potentials. It's named as it was built, and its bonds show what it became. Only a few of the added and near atoms have a hole. Most near ones were picked for a bond to an added atom or for the largest change of their potential in our DFT code, so they aren't typical. Each charge has the spin that a search for lower electronic states found in our DFT code, and keeps it with the hole. Of the charges that stayed at the defect, those given are up to three that HSE06 has lowest as the Fermi level crosses the upper half of the gap of amorphous InGa₃Zn₂O₈, with the one at its top, and the neutral one of a bare O vacancy. None under −4 was tried, and those over +4 only for some impurities and added protons. The defect's own images are removed by that model too, with static permittivities, and its cell is lined up with the clean stack at the far atoms. Each binding energy is calculated as a difference from the same line in a gas, and put on an absolute scale by the measured F 1s at 694.23 eV in HF (as given in Huang, J. Chem. Theory Comput., 20, 7990, 2024). A shift uses no measured value. The valence edge of amorphous InGa₃Zn₂O₈ is its bulk's, at the layer's middle in the clean stack, in each functional's own bands, and a crystal's includes spin–orbit coupling. Its distance from this cell's last filled level is our DFT code's, with r²SCAN's for PBEsol. A measurement from the Fermi level is higher by that level's height over the edge. Against measurements, this study's HSE06 values (r²SCAN's at metals) were off on average by 0.32 eV (28.4%) in 55 shifts of atoms at interfaces or defects (with the right sign in 50 of the 51 of 0.3 eV or more), 0.33 eV (12.1%) in 16 shifts between layers (with the right sign in 16 of the 16 of 0.3 eV or more) and 0.42 eV (42% of a typical shift of 1 eV) in 38 lines counted from another element's or from a metal's Fermi level. Our marks are 25% with nine right signs in ten for each of the first two groups, and 0.5 eV for the third. By those, the first misses. Without GeO₂'s values, whose miss led us to change Ge's PAW file, the first group was 0.29 eV (26.6%) off, and the first misses. 49 more measured values have no calculated one. A measured peak's assignment to a bonding is itself often inferred, and some were measured on another shell, as Ga's and Ge's 3d. As a test of the frozen core, HSE06's shifts between gas molecules were set against all-electron ΔSCF in PySCF: F 1s was, on average over 9 shifts, 0.05 eV (3%) off, mostly too large. Each value is a layer's mean, in one small model, and atoms of one bonding differ by a few tenths of an eV in a glass. The core is frozen but for the hole."], "members": [{"member": "a vacancy of O, with 2 F (built at O113), 0.2 Å into the amorphous HfO₂ from interface 1: F261, added, with bonds to two Hf", "note": "With the defect in charge 0, 4 bonds beyond the defect's own atoms have formed or broken, so the changes include a rearrangement of the stack. "}, {"member": "a vacancy of O, with 2 F (built at O113), 0.2 Å into the amorphous HfO₂ from interface 1: F262, added, with bonds to two Hf and one Zn", "note": "With the defect in charge 0, 4 bonds beyond the defect's own atoms have formed or broken, so the changes include a rearrangement of the stack. "}, {"member": "a vacancy of O, with 2 F (built at O193), 1.4 Å into the amorphous HfO₂ from interface 1: F261, added, with bonds to three Hf", "note": "With the defect in charge 0, 5 bonds beyond the defect's own atoms have formed or broken, so the changes include a rearrangement of the stack."}, {"member": "a vacancy of O, with 2 F (built at O193), 1.4 Å into the amorphous HfO₂ from interface 1: F262, added, with bonds to two Hf and one Zn", "note": "With the defect in charge 0, 5 bonds beyond the defect's own atoms have formed or broken, so the changes include a rearrangement of the stack."}]}, {"quantity": "the change that the defect makes in an atom's Hf 4f binding energy, in eV, with the defect in charge 0", "methods_and_checks": ["XPS binding energies by ΔSCF in VASP 6.6.1, with plane waves to 420 eV and PAW potentials, in the screened hybrid HSE06, the meta-GGA r²SCAN and the GGA PBEsol, each self-consistent. A binding energy is the total energy with one core electron taken from one atom, less the ground state's, with the atoms held. The valence electrons relax about the hole. The hole is spherical and has no spin, and the other core electrons are frozen, so there are no multiplets, spin–orbit splittings, satellites or widths. The structures were relaxed beforehand in our DFT code's HSE06. The runs have the one k-point (¼, ¼, ¼). The electron leaves the cell, and the hole's periodic images are removed by this study's own solution of Komsa and Pasquarello's model, with the layers' calculated optical permittivities. That leaves a lone hole at its nearest interface, with the thick layer on each side going on for ever, and with any layer of under 8.5 Å between them as it is. No layer has free carriers. The defect has the lowest form that a search found near its site, from starts that were built by rule or proposed by learned potentials. It's named as it was built, and its bonds show what it became. Only a few of the added and near atoms have a hole. Most near ones were picked for a bond to an added atom or for the largest change of their potential in our DFT code, so they aren't typical. Each charge has the spin that a search for lower electronic states found in our DFT code, and keeps it with the hole. Of the charges that stayed at the defect, those given are up to three that HSE06 has lowest as the Fermi level crosses the upper half of the gap of amorphous InGa₃Zn₂O₈, with the one at its top, and the neutral one of a bare O vacancy. None under −4 was tried, and those over +4 only for some impurities and added protons. The defect's own images are removed by that model too, with static permittivities, and its cell is lined up with the clean stack at the far atoms. Each binding energy is calculated as a difference from the same line in a gas. A shift uses no measured value. The valence edge of amorphous InGa₃Zn₂O₈ is its bulk's, at the layer's middle in the clean stack, in each functional's own bands, and a crystal's includes spin–orbit coupling. Its distance from this cell's last filled level is our DFT code's, with r²SCAN's for PBEsol. A measurement from the Fermi level is higher by that level's height over the edge. Against measurements, this study's HSE06 values (r²SCAN's at metals) were off on average by 0.32 eV (28.4%) in 55 shifts of atoms at interfaces or defects (with the right sign in 50 of the 51 of 0.3 eV or more), 0.33 eV (12.1%) in 16 shifts between layers (with the right sign in 16 of the 16 of 0.3 eV or more) and 0.42 eV (42% of a typical shift of 1 eV) in 38 lines counted from another element's or from a metal's Fermi level. Our marks are 25% with nine right signs in ten for each of the first two groups, and 0.5 eV for the third. By those, the first misses. Without GeO₂'s values, whose miss led us to change Ge's PAW file, the first group was 0.29 eV (26.6%) off, and the first misses. 49 more measured values have no calculated one. A measured peak's assignment to a bonding is itself often inferred, and some were measured on another shell, as Ga's and Ge's 3d. As a test of the frozen core, HSE06's shifts between gas molecules were set against all-electron ΔSCF in PySCF: Hf 4f was, on average over 3 shifts, 0.29 eV (21%) too large. Each value is one atom's, in one small model, and atoms of one bonding differ by a few tenths of an eV in a glass. The core is frozen but for the hole."], "members": [{"member": "a vacancy of O, with 2 F (built at O113), 0.2 Å into the amorphous HfO₂ from interface 1: Hf144, bonded to the added F, with bonds to six O and two F", "note": "With the defect in charge 0, 4 bonds beyond the defect's own atoms have formed or broken, so the changes include a rearrangement of the stack. "}, {"member": "a vacancy of O, with 2 F (built at O193), 1.4 Å into the amorphous HfO₂ from interface 1: Hf144, bonded to the added F, with bonds to six O and two F", "note": "With the defect in charge 0, 5 bonds beyond the defect's own atoms have formed or broken, so the changes include a rearrangement of the stack.", "r²SCAN": 0.3}]}, {"quantity": "the change that the defect makes in an atom's O 1s binding energy, in eV, with the defect in charge 0", "methods_and_checks": ["XPS binding energies by ΔSCF in VASP 6.6.1, with plane waves to 420 eV and PAW potentials, in the screened hybrid HSE06, the meta-GGA r²SCAN and the GGA PBEsol, each self-consistent. A binding energy is the total energy with one core electron taken from one atom, less the ground state's, with the atoms held. The valence electrons relax about the hole. The hole is spherical and has no spin, and the other core electrons are frozen, so there are no multiplets, spin–orbit splittings, satellites or widths. The structures were relaxed beforehand in our DFT code's HSE06. The runs have the one k-point (¼, ¼, ¼). The electron leaves the cell, and the hole's periodic images are removed by this study's own solution of Komsa and Pasquarello's model, with the layers' calculated optical permittivities. That leaves a lone hole at its nearest interface, with the thick layer on each side going on for ever, and with any layer of under 8.5 Å between them as it is. No layer has free carriers. The defect has the lowest form that a search found near its site, from starts that were built by rule or proposed by learned potentials. It's named as it was built, and its bonds show what it became. Only a few of the added and near atoms have a hole. Most near ones were picked for a bond to an added atom or for the largest change of their potential in our DFT code, so they aren't typical. Each charge has the spin that a search for lower electronic states found in our DFT code, and keeps it with the hole. Of the charges that stayed at the defect, those given are up to three that HSE06 has lowest as the Fermi level crosses the upper half of the gap of amorphous InGa₃Zn₂O₈, with the one at its top, and the neutral one of a bare O vacancy. None under −4 was tried, and those over +4 only for some impurities and added protons. The defect's own images are removed by that model too, with static permittivities, and its cell is lined up with the clean stack at the far atoms. Each binding energy is calculated as a difference from the same line in a gas, and put on an absolute scale by the measured O 1s at 539.9 eV in H₂O (as given in Huang, J. Chem. Theory Comput., 20, 7990, 2024). A shift uses no measured value. The valence edge of amorphous InGa₃Zn₂O₈ is its bulk's, at the layer's middle in the clean stack, in each functional's own bands, and a crystal's includes spin–orbit coupling. Its distance from this cell's last filled level is our DFT code's, with r²SCAN's for PBEsol. A measurement from the Fermi level is higher by that level's height over the edge. Against measurements, this study's HSE06 values (r²SCAN's at metals) were off on average by 0.32 eV (28.4%) in 55 shifts of atoms at interfaces or defects (with the right sign in 50 of the 51 of 0.3 eV or more), 0.33 eV (12.1%) in 16 shifts between layers (with the right sign in 16 of the 16 of 0.3 eV or more) and 0.42 eV (42% of a typical shift of 1 eV) in 38 lines counted from another element's or from a metal's Fermi level. Our marks are 25% with nine right signs in ten for each of the first two groups, and 0.5 eV for the third. By those, the first misses. Without GeO₂'s values, whose miss led us to change Ge's PAW file, the first group was 0.29 eV (26.6%) off, and the first misses. 49 more measured values have no calculated one. A measured peak's assignment to a bonding is itself often inferred, and some were measured on another shell, as Ga's and Ge's 3d. Of the shifts in the first two groups, O's 12 were 0.50 eV (32.1%) off. As a test of the frozen core, HSE06's shifts between gas molecules were set against all-electron ΔSCF in PySCF: O 1s was, on average over 15 shifts, 0.02 eV (1%) off. Each value is one atom's, in one small model, and atoms of one bonding differ by a few tenths of an eV in a glass. The core is frozen but for the hole."], "members": [{"member": "a vacancy of O, with 2 F (built at O113), 0.2 Å into the amorphous HfO₂ from interface 1: O97, 3.6 Å from the defect's centre, with bonds to four Hf", "note": "With the defect in charge 0, 4 bonds beyond the defect's own atoms have formed or broken, so the changes include a rearrangement of the stack. ", "HSE06": -0.5}, {"member": "a vacancy of O, with 2 F (built at O193), 1.4 Å into the amorphous HfO₂ from interface 1: O97, 3.1 Å from the defect's centre, with bonds to three Hf", "note": "With the defect in charge 0, 5 bonds beyond the defect's own atoms have formed or broken, so the changes include a rearrangement of the stack."}]}]}